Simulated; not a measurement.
{"formula": "ScFe2", "space_group": "P6_3/mmc", "property": "relaxed structure and ground state", "method": {"name": "vdW-DF-cx", "program": "VASP 6.6.1", "in_general": "The crystal is relaxed with density functional theory in VASP, a plane-wave PAW code, using vdW-DF-cx, a nonlocal van der Waals functional, with spin. DFT starts from a learned potential's guess (PET-MAD or PET-OMat) where that lies near the starting structure, and from the starting structure too where the guess goes far. A few collinear magnetic orders are tried wherever a moment survives, and the relaxation keeps the starting symmetry unless such an order lowers it. All this is at 0 K, for perfectly ordered crystals, without zero-point energy, spin–orbit coupling or a Hubbard U. VASP gives the energies, forces and stresses, and our own optimiser moves the atoms and the cell, with the stress corrected for the finite cutoff.", "caveats": ["This functional's exchange is a GGA's, which makes a magnetic insulator's gap far too narrow, or closes it. In our test rev-vdW-DF2 gave NiCl₂ 1.0 eV, where HSE06 gave 4.2."]}, "notes": ["This functional's exchange is a GGA's, which makes a magnetic insulator's gap far too narrow, or closes it. In our test rev-vdW-DF2 gave NiCl₂ 1.0 eV, where HSE06 gave 4.2."], "values": {"volume_Å3_per_atom": 13.39, "density_g_per_cm3": 6.48, "formation_energy_eV_per_atom": -0.281, "band_gap_eV": 0.0, "magnetic_order": "ferromagnetic", "net_spin_moment_μB_per_formula_unit": 2.46, "largest_atomic_spin_moment_μB": 1.55}, "structure": {"cell": {"a": 4.834, "c": 7.937}, "sites": [["Sc", "4f", "1/3", "2/3", 0.0628], ["Fe", "2a", 0, 0, 0], ["Fe", "6h", 0.8319, 0.6638, 0.25]], "relaxed_in": "vdW-DF-cx", "starting_structure": "a calculated one from the Materials Project", "before_relaxation": {"space_group": "P6_3/mmc", "cell": {"a": 4.988, "c": 8.138}, "sites": [["Sc", "4f", "1/3", "2/3", 0.0633], ["Fe", "2a", 0, 0, 0], ["Fe", "6h", 0.8331, 0.6662, 0.25]]}}, "notes_on_the_results": {"notes": ["Relaxed ScFe₂: space group P6_3/mmc, 12 atoms in the primitive cell, 13.39 Å³ per atom, 6.48 g/cm³", "Neighbours: Sc has 12 Fe at 2.84 Å and 4 Sc (3 at 2.96 and 1 at 2.97 Å). Fe1 has 6 Fe at 2.43 Å and 6 Sc at 2.84 Å [icosahedron]. Fe2 has 6 Fe (2 at 2.40, 2 at 2.43 and 2 at 2.44 Å) and 6 Sc at 2.84 Å [icosahedron].", "Formation energy: −0.281 eV per atom, from hcp Sc (space group P6_3/mmc) and ferromagnetic bcc Fe (space group Im-3m).", "Magnetism: ferromagnetic, with a net moment of 2.46 μB per formula unit (μ₀M = 0.714 T). The moments within atomic spheres, whose radii are about 0.4 of each atom's shortest bond and so grow with it, are Sc −0.32, Fe1 1.42, Fe2 1.55 μB. The opposed moments on Sc are too small to count in the order's name, and over 0.5 μB they would make it ferrimagnetic.", "This is the lowest state found from 17 collinear starts. On the structure relaxed from parallel spins, rougher runs with fewer k-points give the states these energies in meV per Fe, by the share of pairs that are opposed: parallel, 0; none of Fe2–Fe2 at 2.40 Å, half of Fe1–Fe2 at 2.43 Å and none of Fe1–Fe1 at 3.97 Å, +31; none of Fe2–Fe2 at 2.40 Å, half of Fe1–Fe2 at 2.43 Å and all of Fe1–Fe1 at 3.97 Å, +44. With each relaxed and with the full k-points, the best other state lies 28 meV per Fe higher. The list leaves out further states, from +51 up.", "Band gap (vdW-DF-cx): none, so it is a metal. The density of states at the Fermi level, averaged over about 0.1 eV, is 0.83 per eV per atom. Its spin polarisation is 30%, in favour of the majority spin."]}, "run_times": {"this_calculation": ["VASP, vdW-DF-cx single point, 16 runs (12 atoms): from 1.9 min (48 k-points, spin-polarised, light settings) to 2.1 h (196 k-points, spin-polarised, light settings) on 16 vCPUs, summing to 3.4 h.", "VASP, vdW-DF-cx single point, 7 runs (24 atoms, spin-polarised): from 23 min (96 k-points, light settings) to 8.0 h (160 k-points) on 32 vCPUs, summing to 19 h.", "The learned potential PET-OMat, finite-difference Hessian to precondition DFT's relaxation, 4 runs: from 10 s (12 atoms) to 16 s (24 atoms) on 4 vCPUs (AMD EPYC), summing to 53 s.", "VASP, vdW-DF-cx relaxation, 3 runs (12 atoms, spin-polarised): from 11 min to 15 min (both of those: 144 k-points, 4 steps) on 16 vCPUs (AMD EPYC), summing to 38 min.", "VASP, vdW-DF-cx relaxation, with its SCF unconverged, 2 runs (24 atoms, 60 k-points, spin-polarised): 3.4 to 3.7 h each on 32 vCPUs (AMD EPYC).", "VASP, check of an input that wasn't run, unfinished: 2 s on 32 vCPUs (AMD EPYC).", "VASP, vdW-DF-cx single point with band energies (12 atoms, 320 k-points, bands at 88 k-points, spin-polarised): 16 min on 16 vCPUs (Intel Xeon).", "Together these used 905 vCPU-hours."]}}